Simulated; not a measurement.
{"formula": "Sr3P", "space_group": "Pnma", "property": "magnetic ground state among collinear orders", "method": {"name": "r²SCAN+rVV10", "program": "dft", "known_error": "On metals with no moment on V to Ni or in an f shell in our tests, it told rightly whether a magnet has a net moment or is an antiferromagnet in 4 of 7, gave moments to 7 of 18 that have no magnetic order, and made weak magnets' moments several times too large. Its competing phases and elements may have used any of our builds. Put on one zero, their energies agreed within 0.13 meV per atom in nine of ten, but about one magnetic run in fifty ended in another state."}, "notes": ["The moments are spins alone, and a site's is that within a sphere whose radius is about 0.4 of its atom's shortest bond.", "A label such as Sr1 counts that element's sites, in the structure's order.", "The polarisation is averaged over about 0.1 eV."], "caution": "Some of these results are doubtful; see the notes after them.", "values": {"magnetic_order": "ferromagnetic", "kind_of_order_is_decided_in_this_method": false, "net_moment_μB_per_formula_unit": 0.99, "magnetisation_T": 0.075, "site_moments_μB": {"Sr1": 0.08, "Sr2": 0.06, "P": 0.07}, "spin_polarisation_at_fermi_level_percent": 71, "list_of_orders": [{"order": "parallel spins", "energy_meV_per_magnetic_atom": 0}, {"order": "no moments", "energy_meV_per_magnetic_atom": 48}]}, "structure": {"cell": {"a": 7.895, "b": 11.081, "c": 7.044}, "sites": [["Sr", "4c", 0.0473, 0.25, 0.1714], ["Sr", "8d", 0.1625, 0.0758, 0.6831], ["P", "4c", 0.3734, 0.25, 0.9251]], "relaxed_in": "r²SCAN+rVV10", "starting_structure": "a calculated one from the Alexandria database"}, "ground_state": {"method": "r²SCAN+rVV10", "program": "dft", "energy_above_hull_meV_per_atom": 81}, "notes_on_the_results": {"notes": ["A rougher run with slight opposed spins ended close enough in energy to parallel spins that those may not be the lowest, so the kind of order isn't decided.", "By their coarse meshes of k-points, the list's energies can be several meV off.", "Another structure of this formula, one from Alexandria in space group R-3m, lies 6 meV per atom below the crystal.", "DFT often gives a metal weak moments that the real one lacks, so this one's may not be real.", "This is the lowest state found from nine collinear starts. The list's distances and energies, per Sr or P atom, are from rougher runs with fewer k-points, on the structure relaxed from parallel spins. With the two compared states relaxed and with the full k-points, the best other state lies 43 meV per Sr or P atom higher. Most of the moment lies outside the spheres of the atoms that count as magnetic, so these energies aren't couplings between those atoms' spins. One rougher run, whose opposed spins are slight within the atomic spheres, ended 9.9 meV per Sr or P atom above parallel spins, and isn't counted among the other states. So parallel spins may lead by less or not at all.", "It isn't a half-metal: the minority spin has a gap of 0.06 eV, but the Fermi level lies 0.18 eV above it.", "The ground state's bands, in r²SCAN+rVV10, touch or overlap only slightly, and that functional can close a real gap."]}}